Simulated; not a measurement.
{"formula": "Ba5PN5", "space_group": "C2/m", "property": "band gap", "method": {"name": "HSE06, without phonons or spin–orbit coupling", "program": "dft", "known_error": "In our tests HSE06 closed several narrow gaps, of up to 0.3 eV, and an optical one of 0.75 eV. A zero can also be false where the real crystal has a lower symmetry."}, "notes": ["The calculation keeps the crystal's symmetry, so it could miss a gap that needs orbitals or charges to order, or atoms to pair."], "caution": "Some of these results are doubtful; see the notes after them.", "values": {"band_gap_eV": 0.0}, "structure": {"cell": {"a": 10.476, "b": 11.536, "c": 9.324, "beta": 110.57}, "sites": [["Ba", "4i", 0.0757, 0, 0.202], ["Ba", "4i", 0.329, 0, 0.0022], ["Ba", "4i", 0.4008, 0, 0.6352], ["Ba", "8j", 0.1763, 0.2633, 0.7614], ["P", "4g", 0, 0.2412, 0], ["N", "4i", 0.3482, 0, 0.3185], ["N", "8j", 0.054, 0.3252, 0.1559], ["N", "8j", 0.1249, 0.1523, 0.9946]], "relaxed_in": "r²SCAN", "starting_structure": "a guess, made by putting other elements into another crystal's structure, and relaxing or resizing it with learned potentials"}, "ground_state": {"method": "r²SCAN", "program": "dft", "energy_above_hull_meV_per_atom": 0, "band_gap_eV": 0.0, "magnetic_order": "ferrimagnetic", "kind_of_order_is_decided_in_this_method": false}, "notes_on_the_results": {"notes": ["HSE06 loses the moments that r²SCAN has, so its result is for a state without any.", "The bands touch, cross or nearly do, so any gap is under 0.05 eV.", "The band edges aren't followed once the gap has closed, so how far the bands overlap or have crossed is unknown.", "The remaining notes are on the crystal's structure and ground state.", "The magnetic order is undecided, since a rougher run with opposed spins, which are slight within the atomic spheres, ended near or below parallel spins and wasn't followed up. DFT often gives a metal weak moments that the real one lacks, so this one's may not be real.", "The ground state's Fermi level lies about 0.7 eV below a gap of about 0.3 eV, with 2 holes between them for every 22 atoms."]}, "run_times": {"this_property": ["HSE06 single point with band energies (22 atoms, 45 k-points, bands at 11 k-points, spin-polarised): 25 min on 32 vCPUs (AMD EPYC)."]}}